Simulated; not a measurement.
{"formula": "KMoSbO5", "space_group": "P2_1/c", "property": "band gap", "method": {"name": "HSE06, without phonons or spin–orbit coupling, but for the values that name the coupling", "program": "dft"}, "notes": ["HSE06's band edges were sought on its k-mesh, at points where the ground state's bands lie at or near their edges, and where its own levels pointed to a narrower gap. So a place that symmetry doesn't fix is usually taken from those bands, and is only rough.", "The change that spin–orbit coupling makes to the gap is from HSE06 made self-consistent with it.", "Coordinates of k are in the reciprocal axes of the conventional cell."], "values": {"band_gap_eV": 4.47, "gap_type": "indirect, but nearly direct", "valence_top_at": "near k = (0.34, 0, 0.22)", "conduction_bottom_at": "near k = (0.07, 0.39, −0.01)", "least_direct_gap_eV": 4.49, "least_direct_gap_at": "near k = (0.49, 0.34, 0.01)", "band_gap_with_spin_orbit_eV": 4.46, "least_direct_gap_with_spin_orbit_eV": 4.48}, "structure": {"cell": {"a": 9.209, "b": 11.311, "c": 5.721, "beta": 107.58}, "sites": [["K", "4e", 0.1108, 0.1463, 0.0437], ["Mo", "4e", 0.2128, 0.5885, 0.0679], ["Sb", "4e", 0.4655, 0.1645, 0.7849], ["O", "4e", 0.0592, 0.6507, 0.14], ["O", "4e", 0.1643, 0.5685, 0.7532], ["O", "4e", 0.2622, 0.0537, 0.7179], ["O", "4e", 0.3577, 0.2385, 0.4668], ["O", "4e", 0.3796, 0.6805, 0.1668]], "relaxed_in": "r²SCAN", "starting_structure": "a calculated one from the Materials Project"}, "ground_state": {"method": "r²SCAN", "program": "dft", "energy_above_hull_meV_per_atom": 0, "band_gap_eV": 3.67, "band_gap_with_spin_orbit_eV": 3.67, "magnetic_order": "none"}, "notes_on_the_results": {"on_the_method": {"known_error": "In our tests on 35 oxides of early transition metals to which it gave over 4 eV, HSE06's gap was always wider than the measured one, mostly an edge of absorption, by 1.0 eV on average."}}, "run_times": {"this_property": ["HSE06 single point with band energies, 2 runs (32 atoms): 28 s (6 k-points, bands at 3 k-points) and 45 s (12 k-points, bands at 11 k-points) on 16 vCPUs (AMD EPYC).", "HSE06+SOC single point with band energies (32 atoms, 6 k-points, bands at 3 k-points): 96 s on 32 vCPUs (AMD EPYC).", "Together these used 71 vCPU-minutes."]}}